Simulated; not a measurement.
{"formula": "TiPt2", "space_group": "Immm", "property": "relaxed structure and formation energy", "method": {"name": "r²SCAN", "program": "our DFT code", "known_error": "On alloys and other crystals with few anions or none in our tests, it missed measured formation enthalpies by 0.05 eV per atom and volumes by 1.5% on average. Its competing phases and elements may have used any of our builds. Put on one zero, their energies agreed within 0.13 meV per atom in nine of ten, but about one magnetic run in fifty ended in another state."}, "notes": ["A learned potential took the relaxation's first steps, and DFT finished it. No distortion of lower symmetry was looked for, except any that an order of spins or orbitals brings, so the crystal may be unstable against one.", "The values with spin–orbit coupling rest on a further run, with no atom moved. All the others leave it out. In our tests on six compounds, our DFT code and VASP differed by 0.01 eV per atom on average in the coupling's effect on the formation energy.", "The hull is built from a list of measured and predicted phases of these elements, in the same method. Most of those were relaxed by a learned potential and then loosely by DFT, which in a few left the potential's cell as it was.", "In our tests the cohesive energies of 22 transition metals missed by 0.4 eV per atom on average, and a compound carries its elements' errors in proportion.", "The states at the Fermi level are averaged over about 0.1 eV.", "The formation energy is relative to ω-Ti (lower in r²SCAN than its usual form) and fcc Pt."], "caution": "Some of these results are doubtful; see the notes after them.", "values": {"formation_energy_eV_per_atom": -0.944, "energy_above_hull_meV_per_atom": 43, "cohesive_energy_eV_per_atom": 6.29, "band_gap_eV": 0.0, "states_at_fermi_level_per_eV_per_atom": 0.57, "unenhanced_sommerfeld_coefficient_mJ_per_K2_per_mol_of_atoms": 1.34, "density_g_per_cm3": 15.9, "volume_Å3_per_atom": 15.25, "magnetic_order": "none", "formation_energy_with_spin_orbit_eV_per_atom": -0.922, "band_gap_with_spin_orbit_eV": 0.0, "states_at_fermi_level_with_spin_orbit_per_eV_per_atom": 0.56, "dimensions_of_bonding": 3, "is_polar": false, "nearest_neighbours_Å": {"Ti–Pt": 2.72}, "neighbours": {"Ti": "10 Pt (8 at 2.72 and 2 at 2.93 Å) and 2 Ti at 2.85 Å [cuboctahedron]", "Pt": "5 Ti (4 at 2.72 and 1 at 2.93 Å) and 7 Pt (1 at 2.76, 4 at 2.81 and 2 at 2.85 Å) [cuboctahedron]"}, "lowest_mixture_of_other_formulas": [{"formula": "Ti3Pt5", "space_group": "Ibam", "share_of_atoms": 0.667, "formation_energy_eV_per_atom": -1.021, "structure_is_from": "the Materials Project"}, {"formula": "TiPt3", "space_group": "P6_3/mmc", "share_of_atoms": 0.333, "formation_energy_eV_per_atom": -0.919, "structure_is_from": "the Materials Project"}], "energy_above_that_mixture_meV_per_atom": 43}, "structure": {"cell": {"a": 2.846, "b": 3.726, "c": 8.63}, "sites": [["Ti", "2a", 0, 0, 0], ["Pt", "4i", 0, 0, 0.3401]], "relaxed_in": "r²SCAN", "before_relaxation": {"source": "a calculated one from the Alexandria database", "space_group": "Immm", "cell": {"a": 2.832, "b": 3.803, "c": 8.651}, "sites": [["Ti", "2a", 0, 0, 0], ["Pt", "4i", 0, 0, 0.3392]]}}, "notes_on_the_results": {"notes": ["Learned potentials relaxed some other structures of this formula and put them higher, and DFT didn't calculate them, so one may still be lower. The nearest is in space group I4/mmm, and is estimated to lie about 35 meV per atom higher.", "The relaxed crystal is itself among the listed phases, one built by analogy with a form of TiPd₂.", "No lower state came from starting with parallel or opposed spins."]}, "run_times": {"relaxation_and_ground_state": ["The learned potential PET-MAD, first guess at the structure, which DFT may not use (3 atoms): 9 s on 4 vCPUs (Intel Xeon).", "Our DFT code, r²SCAN single point, 12 runs: from 3 s (3 atoms, 800 k-points, light settings) to 22 s (6 atoms, 480 k-points, spin-polarised, light settings) on 4 vCPUs, summing to 95 s.", "Our DFT code, r²SCAN relaxation (3 atoms, 960 k-points, 6 steps): 9 s on 4 vCPUs (Intel Xeon 6975P-C).", "Our DFT code, r²SCAN relaxation (3 atoms, 4,608 k-points, 7 steps): 14 s on 16 vCPUs (AMD EPYC).", "Our DFT code, r²SCAN single point with band energies (3 atoms, 1,125 k-points, bands at 711 k-points): 10 s on 4 vCPUs (Intel Xeon Platinum 8488C).", "Our DFT code, r²SCAN single point with density of states (3 atoms, 3,087 k-points): 8 s on 4 vCPUs (AMD EPYC 9R45).", "Our DFT code, r²SCAN+SOC single point with density of states (3 atoms, 3,087 k-points): 17 s on 16 vCPUs (AMD EPYC).", "Together these used 17 vCPU-minutes."]}}